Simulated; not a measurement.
{"formula": "Ca7SeCl12", "space_group": "R-3", "property": "orbital make-up of the electronic states", "method": {"name": "r²SCAN+rVV10, with Löwdin's projections of the states", "program": "our DFT code", "known_error": "In our tests on 61 crystals, our DFT code and VASP agreed within 0.05 eV on a centre and 1 point on a share nine times in ten, but another choice of orbitals often changes a share by 10 to 60% of itself, and typically moves a centre by 0.1 eV, or by 0.3 for an early metal's d and 0.7 for a metal's p."}, "notes": ["Our DFT code projects the states on free atoms' orbitals, made orthogonal by Löwdin's method, and our own script averages over energy, so counts and shares are approximate.", "A shell's centre is the mean energy of the middle 80% of its filled states, over all its element's atoms, and its marks are the means around their 10% and 90% points. Its count includes its share of the bonds, so a formally empty shell has one too.", "Energies are from the valence-band top, and states are counted down to −17 eV. A shell may have gaps between its marks, so its centre is a mean and needn't be a level. Weight in a distant band can pull a mark far out, and the centre too.", "The shares of the highest filled and the lowest empty state are means over any states that are degenerate with them. Those within 0.3 eV can differ, since a flatter band nearby can outweigh that state.", "The rest of the states lies in shells that aren't named, such as most elements' outer s, or in no orbital, as between the atoms. Most metals' empty p shells aren't projected on, so their neighbours' counts and shares take in part of that weight.", "The empty d shell of Ca is projected on for the shares, and not for the counts.", "The d shell of Ca is wide enough to take in part of the neighbours' states, so its weight in the filled states can be too high.", "These states are calculated without spin–orbit coupling, which would split Se 4p.", "The remaining notes are on the crystal's structure and ground state.", "The gap of a halide in r²SCAN+rVV10 is typically 25 to 35% too narrow, by our tests."], "structure": {"cell": {"a": 14.288, "c": 9.841}, "sites": [["Ca", "3a", 0, 0, 0], ["Ca", "18f", 0.0394, 0.1837, 0.3274], ["Se", "3b", 0, 0, 0.5], ["Cl", "18f", 0.032, 0.5831, 0.1561], ["Cl", "18f", 0.0384, 0.1657, 0.8293]], "relaxed_in": "r²SCAN+rVV10", "starting_structure": "a calculated one from the Alexandria database"}, "values": {"filled_shells": {"Se 4p": {"electrons_per_atom": 5.5, "centre_eV": -0.24, "lower_mark_eV": -1.8, "upper_mark_eV": 0.0}, "Cl 3p": {"electrons_per_atom": 5.8, "centre_eV": -1.86, "lower_mark_eV": -2.6, "upper_mark_eV": -1.1}}, "shares_within_0.3_eV_of_the_valence_band_top_percent": {"Se 4p": 70, "Cl 3p": 17, "Ca 3d": 10, "the rest": 3}, "shares_within_0.3_eV_of_the_conduction_band_bottom_percent": {"Ca 3d": 87, "Cl 3p": 4, "the rest": 9}, "shares_of_the_highest_filled_state_percent": {"Se 4p": 71, "Cl 3p": 21, "Ca 3d": 6, "the rest": 2}, "shares_of_the_lowest_empty_state_percent": {"Ca 3d": 88, "Cl 3p": 4, "the rest": 9}}, "ground_state": {"method": "r²SCAN+rVV10", "program": "our DFT code", "energy_above_hull_meV_per_atom": 42, "magnetic_order": "none"}, "run_times": {"this_property": ["Our DFT code, r²SCAN+rVV10 single point with density of states, 2 runs (20 atoms, 4×4×4 k-mesh, 8×8×8 k-mesh for the density of states): 60 to 63 s each on 16 vCPUs (Intel Xeon).", "Of these, the runs added for the analysis of the shells (methods run: r²SCAN+rVV10) used 16 vCPU-minutes.", "Of these, the runs added for the analysis of the band edges (methods run: r²SCAN+rVV10) used 17 vCPU-minutes.", "A calculation may also rest on runs that weren't added for it."]}}